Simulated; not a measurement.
{"formula": "MgPd2Cu", "space_group": "Fm-3m", "property": "surface energy and work function", "of": {"face": "(1 1 1)", "terminations": ["Pd, with Cu at 0.88 Å beneath it as cut", "Mg, with Pd at 0.88 Å beneath it as cut"]}, "method": {"name": "r²SCAN on a slab", "program": "dft", "known_error": "In our r²SCAN tests, work functions were 0.2 eV too low on average and up to 0.7 (37 faces of 16 crystals), and five elements' mean surface energies within 21% of measurement; compounds' are untested."}, "notes": ["The surface stress is rough: in our test on one face of a metal, it went from 0.8 to 1.9 N/m with the mesh and the thickness.", "The cut breaks 24.8 Mg–Pd (2.64 Å), 18.6 Mg–Cu (3.05 Å), 18.6 Pd–Pd (3.05 Å) and 12.4 Pd–Cu (2.64 Å) bonds per nm², for the two new faces together.", "The slab's two sides differ, so its energy and stress are their means, and any pair of numbers is in the order of the terminations.", "The slab is bare and stoichiometric. A learned potential (PET-OMat) chose its cut and starting positions, from which r²SCAN relaxed it, with its middle held. A reconstruction may have been missed, and no other thickness was tried."], "structure": {"cell": {"a": 6.104}, "sites": [["Mg", "4a", 0, 0, 0], ["Pd", "8c", 0.25, 0.25, 0.25], ["Cu", "4b", 0.5, 0.5, 0.5]], "relaxed_in": "r²SCAN", "starting_structure": "a calculated one from the Open Quantum Materials Database", "slab": {"atoms": 16, "thickness_A": 14.1, "surface_cell": {"a": 4.32, "b": 4.32, "gamma": 120.0}}}, "values": {"mean_surface_energy_J_per_m2": 1.73, "work_function_eV": [4.7, 3.27], "mean_tensile_surface_stress_averaged_over_directions_N_per_m": 1.5, "outer_atoms_move_out_from_slab_middle_A": [{"Pd": -0.2}, {"Mg": -0.04}]}, "ground_state": {"method": "r²SCAN", "program": "dft", "energy_above_hull_meV_per_atom": 0, "magnetic_order": "none"}, "notes_on_the_results": {"notes": ["Another cut of this face gives 1.72 J/m², as the mean of its two sides.", "Another cut of this face gives 1.71 J/m²."]}, "run_times": {"this_property": ["The learned potential PET-OMat, first guess at the structure, which DFT may not use (4 atoms): 9 s on 4 vCPUs (AMD EPYC).", "The learned potential PET-OMat, screening and relaxations of candidate slabs, 3 runs (at most 112 atoms): from 22 s (1 face) to 82 s (8 faces) on 16 vCPUs, summing to 2.3 min.", "r²SCAN relaxation in a fixed cell, 6 runs (cell with vacuum, 4 steps): from 13 s (16 atoms, 81 k-points) to 48 s (32 atoms, 45 k-points) on 16 vCPUs, summing to 3.0 min.", "r²SCAN single point, 6 runs: from 22 s (20 atoms, 169 k-points, cell with vacuum) to 73 s (32 atoms, 104 k-points, cell with vacuum) on 16 vCPUs, summing to 4.4 min.", "r²SCAN single point, 5 runs: from 68 s (4 atoms, 3,211 k-points) to 2.4 min (4 atoms, 3,627 k-points) on 4 vCPUs (Intel Xeon), summing to 8.0 min.", "Together these used 3.1 vCPU-hours.", "These runs were for 6 cuts of its faces together."]}}